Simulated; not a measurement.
{"formula": "Ru2TiSn", "space_group": "Fm-3m", "property": "relaxed structure and ground state", "method": {"name": "OFR2", "program": "VASP 6.6.1", "in_general": "The crystal is relaxed with density functional theory in VASP, a plane-wave PAW code, using OFR2, a meta-GGA functional that takes the density's Laplacian in place of the orbitals' kinetic energy, with spin. DFT starts from a learned potential's guess (PET-MAD or PET-OMat) where that lies near the starting structure, and from the starting structure too where the guess goes far. A few collinear magnetic orders are tried wherever a moment survives, and the relaxation keeps the starting symmetry unless such an order lowers it. All this is at 0 K, for perfectly ordered crystals, without zero-point energy, spin–orbit coupling, a Hubbard U or long-range dispersion forces. VASP gives the energies, forces and stresses, and our own optimiser moves the atoms and the cell, with the stress corrected for the finite cutoff. In our tests 14 of 17 magnets with up to four atoms gave a result, for 4 to 38 core-hours each, and most larger ones hadn't after three hours on 16 CPUs. Its stress missed its energy's slope by enough to move the volumes of elemental H, Mn and Fe by 4 to 5%, and its forces on Zr were noisy by up to 0.08 eV/Å. Two elements that it doesn't take here converged in it to energies that seem too low by over 0.1 eV per atom, and a compound could do the same.", "caveats": ["In our tests this functional took one or more elements, which it isn't run on, to energies that seem too low by over 0.1 eV per atom. A compound could do the same."]}, "structure": {"cell": {"a": 6.231}, "sites": [["Ru", "8c", 0.25, 0.25, 0.25], ["Ti", "4a", 0, 0, 0], ["Sn", "4b", 0.5, 0.5, 0.5]], "relaxed_in": "OFR2", "starting_structure": "a calculated one from the Materials Cloud three-dimensional crystals database, as copied in the data set Massive Atomic Diversity", "before_relaxation": {"space_group": "Fm-3m", "cell": {"a": 6.216}, "sites": [["Ru", "8c", 0.25, 0.25, 0.25], ["Ti", "4a", 0, 0, 0], ["Sn", "4b", 0.5, 0.5, 0.5]]}}, "values": {"volume_Å3_per_atom": 15.12, "density_g_per_cm3": 10.13, "formation_energy_eV_per_atom": -0.593, "band_gap_eV": 0.05, "least_direct_gap_eV": 0.14, "magnetic_order": "none"}, "notes_on_the_results": {"notes": ["Relaxed Ru₂TiSn: space group Fm-3m, 4 atoms in the primitive cell, 15.12 Å³ per atom, 10.13 g/cm³", "Neighbours: Ru has 4 Ti at 2.70 Å, 4 Sn at 2.70 Å and 6 Ru at 3.12 Å. Ti has 8 Ru at 2.70 Å and 6 Sn at 3.12 Å. Sn has 8 Ru at 2.70 Å and 6 Ti at 3.12 Å.", "Formation energy: −0.593 eV per atom, from hcp Ru (space group P6_3/mmc), hcp Ti (space group P6_3/mmc) and grey Sn (space group Fd-3m).", "Magnetism: no moments. No lower state came from starting with parallel spins.", "Band gap (OFR2): 0.05 eV, indirect, from Γ to X. The least direct gap is 0.14 eV, at Γ."]}, "run_times": {"this_calculation": ["VASP, OFR2 single point, 3 runs (4 atoms, light settings): from 33 s (7×7×7 k-mesh) to 1.7 min (7×7×7 k-mesh, spin-polarised) on 4 vCPUs, summing to 3.3 min.", "The learned potential PET-OMat, finite-difference Hessian to precondition DFT's relaxation, 2 runs (4 atoms): 7 to 8 s each on 4 vCPUs (Intel Xeon).", "VASP, OFR2 relaxation (4 atoms, 7×7×7 k-mesh, 3 steps): 4.0 min on 4 vCPUs (AMD EPYC).", "VASP, OFR2 relaxation (4 atoms, 12×12×12 k-mesh, 3 steps): 1.7 min on 16 vCPUs (Intel Xeon).", "VASP, OFR2 single point with band energies (4 atoms, 9×9×9 k-mesh, bands at 82 k-points): 3.4 min on 4 vCPUs (AMD EPYC).", "Together these used 71 vCPU-minutes."]}}